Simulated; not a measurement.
{"formula": "BaBe2(BO3)2", "space_group": "Fddd", "property": "lattice thermal conductivity", "of": {"temperature_K": 300}, "method": {"name": "the phonons' Boltzmann equation with three-phonon, four-phonon and isotope scattering, and wave-like tunnelling between branches, on forces from r²SCAN", "program": "The DFT code, phono3py 4.13 and FourPhonon 1.3, with our own scripts for the force constants", "known_error": "In our test of r²SCAN near 300 K on 44 crystals that are bonded in three dimensions, it lay typically 13% above single crystals' measured values and 50% above polycrystals', and one in ten was off by a factor of 2."}, "notes": ["The conductivity is a mean over directions, for the perfect lattice as it is at 0 K, whether or not that survives to this temperature.", "The force constants were fitted to the forces in 64 randomly displaced supercells, with Born charges found by perturbation theory with r²SCAN.", "The strongest bonds set the cubic forces' share, which says little of a loosely held atom.", "The carriers' medians are weighted by the heat that each mode carries, and that of the free path needn't be the product of the other two. These medians follow whichever modes still carry the heat, so more scattering can raise them.", "The carriers' speed along a direction is only its part that way, and the figures that name no direction are of the mean.", "Branches are counted from the lowest at each wavevector.", "The phonons' mesh has 252 wavevectors, and a listed mode's share of the heat is that of all its equivalent wavevectors together. The modes nearest Γ also stand for the longer waves that the mesh misses, so their shares, and those of the lowest frequencies, depend on the mesh.", "Tunnelling between branches is in the conductivity, and is left out of the shares of the heat and of the medians.", "An element's sites are numbered in the order in which the structure lists them.", "Wavevectors q are in the reciprocal axes of the conventional cell.", "The remaining notes are on the crystal's structure and ground state.", "The gap in r²SCAN is typically 20 to 30% too narrow, by our tests."], "values": {"conductivity_W_per_m_K": 4.3, "conductivity_by_axis_W_per_m_K": {"a": 3.7, "b": 3.0, "c": 6.2}, "isotopically_pure_conductivity_W_per_m_K": 4.3, "conductivity_in_100_nm_grains_W_per_m_K": 3.6, "conductivity_by_axis_within_one_100_nm_grain_W_per_m_K": {"a": 2.9, "b": 2.4, "c": 5.4}, "frequency_below_which_heat_is_carried_in_100_nm_grains_cm-1": {"50%": 105, "90%": 528}, "percent_of_heat_by_the_lowest_three_branches_in_100_nm_grains": 34, "lattice_thermal_diffusivity_mm2_per_s": 2.0, "isochoric_heat_capacity_MJ_per_m3_K": 2.19, "heat_carriers": {"median_free_path_nm": 7.8, "median_speed_km_per_s": 2.8, "median_lifetime_ps": 3.4, "percent_of_heat_capacity_that_carries_half_the_heat": 3.4}, "heat_carriers_along_the_best_direction": {"median_speed_km_per_s": 2.9, "median_lifetime_ps": 1.7, "percent_of_heat_capacity_that_carries_half_the_heat": 2.6}, "heat_carriers_along_the_worst_direction": {"median_speed_km_per_s": 2.2, "median_lifetime_ps": 4.0, "percent_of_heat_capacity_that_carries_half_the_heat": 0.93}, "frequency_below_which_heat_is_carried_cm-1": {"50%": 80, "90%": 404}, "percent_of_heat_by_frequency_cm-1": {"0 to 100": 57, "100 to 200": 12, "200 to 300": 14, "300 to 400": 7, "400 to 500": 1, "500 to 600": 4, "over 600": 5}, "percent_of_heat_by_branch": {"1": 21, "2": 15, "3": 6, "4": 8, "5": 4, "6": 3, "7 to 66": 42}, "modes_that_carry_the_most_heat": [{"branch": 1, "at": "q = (0, 1/3, 0)", "equivalent_wavevectors": 2, "frequency_cm-1": 21, "speed_km_per_s": 2.2, "lifetime_ps": 93, "percent_of_heat": 3.5}, {"branch": 4, "at": "q = (0, 0, 1/3)", "equivalent_wavevectors": 2, "frequency_cm-1": 69, "speed_km_per_s": 6.3, "lifetime_ps": 11, "percent_of_heat": 3.0}, {"branch": 2, "at": "q = (1/7, 0, 0)", "equivalent_wavevectors": 2, "frequency_cm-1": 26, "speed_km_per_s": 3.2, "lifetime_ps": 45, "percent_of_heat": 2.6}, {"branch": 1, "at": "q = (1/7, 0, 1/3)", "equivalent_wavevectors": 4, "frequency_cm-1": 34, "speed_km_per_s": 3.4, "lifetime_ps": 19, "percent_of_heat": 2.4}, {"branch": 3, "at": "q = (1/7, 0, 0)", "equivalent_wavevectors": 2, "frequency_cm-1": 38, "speed_km_per_s": 4.9, "lifetime_ps": 17, "percent_of_heat": 2.2}, {"branch": 2, "at": "q = (0, 0, 1/3)", "equivalent_wavevectors": 2, "frequency_cm-1": 28, "speed_km_per_s": 3.8, "lifetime_ps": 20, "percent_of_heat": 2.0}, {"branch": 1, "at": "q = (1/7, 0, 0)", "equivalent_wavevectors": 2, "frequency_cm-1": 18, "speed_km_per_s": 2.2, "lifetime_ps": 65, "percent_of_heat": 1.8}, {"branch": 1, "at": "q = (1/7, 1/3, 1/3)", "equivalent_wavevectors": 8, "frequency_cm-1": 42, "speed_km_per_s": 2.8, "lifetime_ps": 10, "percent_of_heat": 1.6}], "heat_capacity_weighted_anharmonic_linewidth_percent_of_frequency": 2.2, "cubic_forces_at_classical_thermal_displacements_percent_of_harmonic": 13, "four_phonon_percent_of_heat_carrying_phonons_scattering": 15, "tunnelling_percent_of_conductivity": 13}, "structure": {"origin_choice": 2, "cell": {"a": 6.289, "b": 11.735, "c": 12.999}, "sites": [["Ba", "8a", 0.125, 0.125, 0.125], ["Be", "16g", 0.125, 0.125, 0.5326], ["B", "16f", 0.125, 0.4102, 0.125], ["O", "16f", 0.125, 0.5273, 0.125], ["O", "32h", 0.0819, 0.3521, 0.0361]], "relaxed_in": "r²SCAN", "starting_structure": "a measured one from the Crystallography Open Database"}, "ground_state": {"method": "r²SCAN", "program": "dft", "energy_above_hull_meV_per_atom": 0, "magnetic_order": "none"}, "notes_on_the_results": {"notes": ["The conductivity would be 19% higher without four-phonon scattering, and 2% higher in the relaxation-time approximation.", "Our own correction for the longest sound waves, which phono3py's mesh samples poorly, gives 10% of the conductivity.", "The grains' walls are taken to scatter every phonon. The conductivity in grains includes 0.56 W/(m K) of tunnelling, which was calculated again with the walls' scattering added to the modes' widths. The values by axis within one grain include tunnelling.", "Tunnelling isn't calculated again for the mean values without four-phonon scattering and with one isotope of each element, but is held at 0.56 W/(m K).", "By the fitted force constants, the lowest optical mode at Γ is 61 cm⁻¹, moving the atoms mostly along a, with 73% of its kinetic energy on Ba and 25% on O (13% on O2 and 12% on O1); and the lowest mode of the waves that double the cell, at the zone-boundary point q = (0, 1, 0), is 52 cm⁻¹, with 53% of its kinetic energy on Ba and 40% on O (23% on O1 and 18% on O2). A mode can be low because its atoms are heavy, so these shares needn't show which atom is held most loosely.", "A separate calculation of its harmonic spectrum, by frozen waves, found no imaginary mode at its own wavevectors."]}, "run_times": {"this_property": ["Drawing of randomly displaced supercells: 2 s on 4 vCPUs (AMD EPYC).", "r²SCAN single point, 62 runs: from 6 s (66 atoms, 2×2×2 k-mesh) to 18 s (110 atoms, 2×2×2 k-mesh) on 16 vCPUs (AMD EPYC), summing to 10 min.", "r²SCAN single point, 6 runs: from 13 s to 16 s (both of those: 66 atoms, 4 k-points) on 4 vCPUs (AMD EPYC), summing to 87 s.", "r²SCAN DFPT permittivity and Born charges with their ground state (22 atoms, 45 k-points, further k-points of its own for the field's response): 12 s on 16 vCPUs (AMD EPYC).", "phono3py and FourPhonon, phonon Boltzmann transport with three-phonon scattering and randomly sampled four-phonon processes, after a fit of force constants to given forces (22 atoms, 252 three-phonon q-points): 4.8 min on 16 vCPUs (AMD EPYC).", "Together these used 4.2 vCPU-hours."]}}